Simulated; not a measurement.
{"material": "amorphous Zr₅₆Zn₃₅Al₉ oxide", "family": "optical oxide films and glasses", "design": {"base": "Zr", "second": "Zn", "second_percent": 35, "third": "Al", "third_percent": 9, "fourth": null, "fourth_percent": 0}, "nominal_atomic_percent": {"Al": 3.45, "O": 61.61, "Zn": 13.44, "Zr": 21.5}, "method": "One cell of this glass, which learned potentials quenched from the melt and DFT then relaxed. One cell's values scatter about the glass's. Springs kept the hot anions from pairing. So fast a quench leaves more disorder than a real glass has, and the composition may really crystallise or unmix. VASP then calculated the cells in r²SCAN+rVV10 at one k-point, without spin. A cell counts as relaxed if no force is over 0.15 eV/Å. A learned potential proposes how the ions follow a strain or a field, and directions in which it slides are pinned. That can leave one cell's modulus a fifth too high. The moduli are Voigt's averages, an upper bound. Neighbours are counted within 1.32 times the cation's usual distance to its three nearest anions, and their means are over the cations. The mean bond length averages each kind of bond's median. The formation energy is from the elements' crystals and molecules, whose runs had their own cutoff and k-meshes, with no correction. The electrons' responses are plain r²SCAN's. The spectrum is of independent electrons on a finer mesh, with the empty bands raised by HSE06's shift. Tauc's line is fitted where α is 30,000 to 200,000 per cm, and no gap is given where it ends well below the cells' lowest transitions. The index is at 633 nm, from ε∞ in a finite field, with that spectrum's dispersion.", "check_against_measurements": {"summary": "Against measurements on dense films and bulk glasses of oxides and oxynitrides, this method's mean error, and its root-mean-square error in a change, were: density 1% low and 5% (45 cases); Young's modulus 18% low and 21% (29 cases); index 1% high and 3% (34 cases); dielectric constant κ 3% low and 37% (76 cases); Tauc gap 13% low and 23% (31 cases, and 1 with no value). Over amorphous materials of all sorts, they were 1% high and 2% for 50 bond lengths, and 1% high and 13% for 53 coordination numbers. No formation energy or thermal conductivity was compared.", "properties": {"density": {"bar": "met", "least_change_taken_as_resolved": "12%"}, "Young's modulus": {"bar": "missed, with an error in a change of 21% (23% among films), against a bar of 11% and 64% for predicting no change", "least_change_taken_as_resolved": "26%"}, "refractive index": {"bar": "missed, with an error in a change of 4.1% among films, against a bar of 3.5% and 19% for predicting no change", "least_change_taken_as_resolved": "7%"}, "dielectric constant κ": {"bar": "missed, with an error in a change of 37% (45% among films), against a bar of 15% and 90% for predicting no change", "least_change_taken_as_resolved": "57%"}, "Tauc gap": {"bar": "missed, with an error in a change of 23%, against a bar of 9% and 39% for predicting no change", "least_change_taken_as_resolved": "26%"}, "mean bond length": {"bar": "missed, with an error in a change of 2.7% among films, against a bar of 2% and 22% for predicting no change", "least_change_taken_as_resolved": "4%"}, "mean coordination number": {"bar": "missed, with an error in a change of 13% (15% among films), against a bar of 10% and 69% for predicting no change", "least_change_taken_as_resolved": "17%"}}}, "known_limit": "In the comparison with measurements, five of nine films with much La or Zr had a calculated κ of 1.6 to 1.8 times the measured one, though two of LaLuO₃ had a third too little. So a rise in κ that comes from adding either may not be real.", "atoms_in_the_cell": {"Al": 2, "O": 61, "Zn": 14, "Zr": 22}, "density_g_per_cm3": 5.416, "youngs_modulus_gpa": 121.631, "mean_coordination": 5.605, "mean_bond_length_angstrom": 2.08, "formation_energy_ev_per_atom": -3.033, "static_dielectric_constant": 24.24, "refractive_index": 2.107, "tauc_gap_ev": 4.903, "bulk_modulus_gpa": 129.349, "shear_modulus_gpa": 45.274, "electronic_dielectric_constant": 4.291, "hse06_gap_between_levels_at_gamma_ev": 4.8, "failures": [], "structure_from_the_learned_potential": {"cubic_cell_side_angstrom": 10.664, "positions_angstrom": {"Al": [[0.184, 1.71, 8.332], [1.466, 3.878, 4.922]], "O": [[8.084, 8.958, 9.227], [0.439, 3.444, 8.327], [7.016, 1.603, 5.985], [0.762, 1.075, 6.765], [5.471, 4.393, 7.422], [1.021, 0.773, 1.806], [1.788, 10.443, 4.616], [2.463, 7.686, 9.424], [2.159, 2.428, 4.144], [10.568, 6.171, 7.379], [3.775, 1.758, 7.537], [4.137, 6.429, 4.887], [2.006, 9.376, 0.634], [6.12, 2.164, 2.251], [10.327, 8.468, 0.029], [3.097, 6.244, 7.413], [0.477, 6.0, 9.934], [3.249, 4.592, 9.303], [0.965, 0.731, 9.603], [5.547, 7.819, 10.378], [4.496, 0.967, 4.861], [9.929, 8.187, 5.322], [6.463, 2.746, 9.18], [6.992, 5.577, 5.052], [9.631, 3.187, 2.205], [1.689, 7.873, 5.494], [8.748, 3.588, 10.039], [9.655, 1.076, 3.916], [2.317, 7.732, 2.726], [8.201, 3.819, 7.048], [4.047, 10.21, 9.507], [4.8, 3.623, 4.717], [0.106, 6.326, 1.891], [3.768, 0.443, 2.236], [0.235, 8.974, 8.095], [1.033, 3.631, 0.613], [9.219, 10.426, 6.035], [8.119, 5.312, 1.84], [9.667, 5.844, 4.554], [7.671, 8.202, 1.596], [7.993, 6.561, 7.75], [10.583, 8.92, 2.941], [8.817, 0.708, 0.841], [3.673, 4.018, 2.31], [3.679, 2.254, 10.597], [8.491, 6.128, 10.18], [6.502, 10.024, 7.223], [4.73, 8.977, 4.956], [7.351, 0.006, 3.561], [7.942, 3.042, 4.269], [5.849, 5.302, 10.049], [6.408, 0.204, 10.376], [2.284, 3.914, 6.462], [5.459, 6.521, 2.514], [4.864, 7.907, 7.879], [7.307, 8.385, 4.981], [1.754, 5.336, 3.994], [10.487, 3.357, 5.311], [2.638, 9.806, 7.055], [3.233, 6.207, 0.77], [9.127, 1.337, 8.239]], "Zn": [[9.478, 7.792, 1.707], [0.417, 2.122, 3.05], [9.967, 4.425, 6.826], [7.734, 9.741, 0.533], [10.532, 10.408, 0.519], [8.434, 10.228, 7.804], [5.912, 7.219, 4.273], [9.035, 9.68, 4.047], [7.961, 1.705, 9.862], [1.781, 1.87, 0.346], [8.732, 4.599, 3.489], [2.868, 4.203, 0.564], [3.95, 4.888, 6.133], [4.691, 0.643, 0.5]], "Zr": [[1.533, 7.371, 0.653], [5.878, 9.339, 9.005], [6.534, 3.648, 5.718], [9.89, 4.643, 0.669], [3.54, 5.945, 2.932], [2.198, 9.684, 9.133], [6.75, 6.497, 0.959], [4.372, 2.307, 3.183], [8.054, 1.7, 2.59], [0.538, 7.084, 3.993], [7.442, 4.655, 8.868], [8.366, 6.881, 5.797], [1.514, 5.158, 8.231], [4.257, 6.541, 9.317], [2.163, 9.963, 2.678], [4.549, 2.972, 8.839], [6.187, 10.39, 5.249], [9.079, 1.807, 5.757], [2.74, 1.243, 5.915], [9.61, 7.396, 8.971], [3.57, 7.991, 6.235], [0.558, 9.561, 6.194]]}}, "structure_relaxed_by_dft": {"cubic_cell_side_angstrom": 10.661, "positions_angstrom": {"Al": [[0.178, 1.674, 8.35], [1.511, 3.843, 4.915]], "O": [[8.083, 8.951, 9.234], [0.492, 3.375, 8.4], [7.013, 1.624, 5.985], [0.757, 1.057, 6.78], [5.495, 4.401, 7.433], [1.029, 0.76, 1.818], [1.787, 10.436, 4.634], [2.477, 7.672, 9.437], [2.181, 2.403, 4.126], [10.613, 6.159, 7.425], [3.828, 1.726, 7.549], [4.123, 6.432, 4.887], [2.023, 9.351, 0.651], [6.127, 2.221, 2.249], [10.345, 8.467, 0.027], [3.073, 6.215, 7.402], [0.492, 5.984, 9.96], [3.268, 4.575, 9.299], [0.94, 0.691, 9.628], [5.534, 7.804, 10.366], [4.484, 0.979, 4.867], [9.89, 8.201, 5.27], [6.502, 2.749, 9.158], [6.974, 5.615, 5.042], [9.638, 3.203, 2.217], [1.66, 7.864, 5.493], [8.76, 3.572, 10.054], [9.64, 1.084, 3.938], [2.311, 7.712, 2.742], [8.265, 3.824, 7.019], [4.037, 10.184, 9.5], [4.801, 3.618, 4.729], [0.089, 6.325, 1.925], [3.779, 0.432, 2.239], [0.245, 8.955, 8.084], [1.055, 3.629, 0.652], [9.203, 10.429, 6.038], [8.121, 5.319, 1.838], [9.651, 5.811, 4.677], [7.659, 8.198, 1.583], [8.022, 6.6, 7.714], [10.594, 8.926, 2.921], [8.808, 0.713, 0.86], [3.671, 4.01, 2.328], [3.675, 2.236, 10.59], [8.496, 6.116, 10.156], [6.483, 10.015, 7.21], [4.686, 8.99, 4.954], [7.326, 0.05, 3.545], [7.956, 3.074, 4.288], [5.872, 5.29, 10.026], [6.399, 0.203, 10.366], [2.321, 3.816, 6.46], [5.444, 6.527, 2.497], [4.879, 7.881, 7.857], [7.248, 8.462, 4.92], [1.74, 5.326, 4.021], [10.535, 3.314, 5.286], [2.628, 9.798, 7.066], [3.233, 6.181, 0.782], [9.118, 1.327, 8.221]], "Zn": [[9.472, 7.801, 1.693], [0.418, 2.114, 3.059], [9.896, 4.67, 6.476], [7.717, 9.752, 0.549], [10.518, 10.405, 0.551], [8.406, 10.213, 7.795], [5.847, 7.298, 4.229], [9.034, 9.735, 4.008], [7.971, 1.688, 9.867], [1.768, 1.862, 0.348], [8.719, 4.637, 3.491], [2.902, 4.182, 0.563], [3.952, 4.891, 6.153], [4.666, 0.601, 0.492]], "Zr": [[1.547, 7.351, 0.666], [5.868, 9.323, 9.0], [6.535, 3.669, 5.715], [9.907, 4.633, 0.673], [3.539, 5.931, 2.944], [2.174, 9.659, 9.144], [6.744, 6.484, 0.936], [4.368, 2.295, 3.177], [8.053, 1.742, 2.595], [0.527, 7.078, 3.999], [7.483, 4.639, 8.851], [8.266, 6.982, 5.771], [1.483, 5.059, 8.248], [4.246, 6.516, 9.293], [2.166, 9.943, 2.695], [4.58, 2.954, 8.85], [6.166, 10.42, 5.237], [9.085, 1.836, 5.81], [2.742, 1.261, 5.946], [9.638, 7.391, 8.971], [3.545, 7.987, 6.248], [0.542, 9.569, 6.179]]}}, "run_times": ["melt and quench on the learned potential PET-MAD-S 1.6 (with VASP's single points, to correct its pressure), 6 runs (99 to 104 atoms): 7,031 to 8,673 s each on 4 vCPUs (AMD EPYC).", "r²SCAN+rVV10 relaxation in VASP, 6 runs (99 to 104 atoms): 533 to 2,973 s each on 16 vCPUs (AMD EPYC, Intel Xeon).", "r²SCAN response to a field in VASP, 4 runs (99 to 104 atoms): 1,298 to 2,449 s each on 16 vCPUs (AMD EPYC, Intel Xeon).", "r²SCAN+rVV10 force constants in VASP, 4 runs (99 to 104 atoms): 740 to 1,743 s each on 16 vCPUs (AMD EPYC).", "r²SCAN+rVV10 elastic constants in VASP, 6 runs (99 to 104 atoms): 1,644 to 9,402 s each on 16 vCPUs (AMD EPYC, Intel Xeon).", "HSE06 levels in VASP, 4 runs (99 to 104 atoms): 237 to 321 s each on 16 vCPUs (AMD EPYC).", "r²SCAN optical spectrum in VASP, 4 runs (99 to 104 atoms): 753 to 993 s each on 16 vCPUs (AMD EPYC, Intel Xeon)."]}